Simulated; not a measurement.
{"formula": "V5W4Mo", "space_group": "P4/mmm", "property": "optical response and colour of a metal", "method": {"name": "r²SCAN", "program": "dft", "known_error": "In our tests on 21 metals, its reflectance near 633 nm missed the measured one by 4 percentage points in the median, but by 19 to 28 in copper, TiN and AuAl₂, and in an earlier test by 38 in VN."}, "notes": ["The spectrum is that of independent particles, without local fields or spin–orbit coupling. The free electrons' damping isn't calculated, but taken as 0.1 eV. The transitions between bands are smeared by 0.1 eV, and their lifetimes, which would smooth peaks and dips, are left out.", "A reflectance is a flat surface's at normal incidence, and the colour is that of its mirror reflection in daylight. They and ε are means over polarisations. The film is free-standing and has that mean ε, and the sunlight is AM1.5G. The sphere is far smaller than the wavelength, and a value for a range is a mean over photon energy.", "The lowest plasmon is taken as the first energy at which ε₁ rises through zero with an ε₂ under 2, or under 5 if that zero is sharp. The strongest peak of energy loss can lie far higher. Over 8 eV ε₁ often grazes zero, so the plasmon can be many eV wide, and another zero could have counted. Its energy hasn't been tested against measurement."], "structure": {"cell": {"a": 3.063, "c": 15.33}, "sites": [["V", "1a", 0, 0, 0], ["V", "2g", 0, 0, 0.2002], ["V", "2g", 0, 0, 0.4008], ["W", "2h", 0.5, 0.5, 0.1001], ["W", "2h", 0.5, 0.5, 0.3001], ["Mo", "1d", 0.5, 0.5, 0.5]], "relaxed_in": "r²SCAN", "starting_structure": "a calculated one from the Alexandria database"}, "values": {"unscreened_plasma_energy_of_free_electrons_eV": 7.37, "least_unscreened_plasma_energy_over_polarisations_eV": 6.91, "polarisation_of_plasmon_and_onset": "none, as they are those of the mean ε", "lowest_plasmon_eV": 11.85, "interband_onset_eV": null, "reflectance_percent": {"450 nm": 56, "550 nm": 56, "633 nm": 57, "650 nm": 57}, "permittivity_at_633_nm": {"ε1": 1.1, "ε2": 26}, "interband_ε2": {"0.5 eV": 37, "0.75 eV": 27, "1 eV": 27, "1.25 eV": 24, "1.5 eV": 26, "2 eV": 25, "3 eV": 21, "5 eV": 21}, "colour_CIELAB": {"L*": 80, "a*": 0, "b*": 1, "C*": 1}, "sunlight_absorbed_by_an_opaque_piece_percent": 35, "daylight_through_a_10_nm_film_percent": 17, "width_of_hyperbolic_range_eV": 0.0, "absorption_of_a_small_sphere_in_water_um2_per_um3": {"400 to 700 nm": 11, "700 to 1350 nm": 4.6}, "mean_interband_ε2_from_800_to_2500_nm": 27}, "ground_state": {"method": "r²SCAN", "program": "dft", "energy_above_hull_meV_per_atom": 6, "magnetic_order": "none"}, "notes_on_the_results": {"notes": ["The free electrons' plasma energy is 7.37 eV (7.6 across c and 6.9 along c). The mean ε₁ first rises through zero at 1.82 eV, but with an ε₂ of 24 that is too damped to count as a plasmon. The lowest zero that is sharp, or has little loss, is the plasmon at 11.85 eV.", "Up to 8 eV, the mean ε₂ of the transitions between bands has a local peak of 24 at 4.8 eV. It is already over 1 at 0.3 eV, the lowest energy that is looked at, so no onset is given. A clear window, in which it stays under 1 just above the plasmon, is looked for only where the plasmon lies under 5 eV.", "Between 0.5 and 5 eV, a small sphere of it in water absorbs with its most prominent peak at 4.48 eV, where its cross-section for each volume is 28 μm² per μm³ and ε is −3.1 + 17i for the polarisation that absorbs most. The sphere's plasmon needs ε₁ near −3.5 and a small ε₂.", "From 4.56 eV to 4.71 eV, ε₁ is negative for one polarisation and positive for another. But to count as hyperbolic it has to be larger in size than ε₂ in both, and no such range is 0.05 eV wide. Within that stretch it comes nearest at 4.63 eV, where ε is −0.91 + 18i across c and 0.89 + 20i along c."]}, "run_times": {"this_property": ["r²SCAN single point with independent-particle optics (10 atoms, 392 k-points, 165 bands, k·p interpolation between the k-points): 3.3 min on 4 vCPUs (AMD EPYC)."]}}